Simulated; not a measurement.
{"formula": "RbKNa2Br4", "space_group": "P2/m", "property": "orbital make-up of the electronic states", "method": {"name": "r²SCAN+rVV10, with Löwdin's projections of the states", "program": "our DFT code", "known_error": "In our tests on 61 crystals, our DFT code and VASP agreed within 0.05 eV on a centre and 1 point on a share nine times in ten, but another choice of orbitals often changes a share by 10 to 60% of itself, and typically moves a centre by 0.1 eV, or by 0.3 for an early metal's d and 0.7 for a metal's p."}, "notes": ["Our DFT code projects the states on free atoms' orbitals, made orthogonal by Löwdin's method, and our own script averages over energy, so counts and shares are approximate.", "A shell's centre is the mean energy of the middle 80% of its filled states, over all its element's atoms, and its marks are the means around their 10% and 90% points. Its count includes its share of the bonds, so a formally empty shell has one too.", "Energies are from the valence-band top, and states are counted down to −17 eV. A shell may have gaps between its marks, so its centre is a mean and needn't be a level. Weight in a distant band can pull a mark far out, and the centre too.", "The shares of the highest filled and the lowest empty state are means over any states that are degenerate with them. Those within 0.3 eV can differ, since a flatter band nearby can outweigh that state.", "These states are calculated without spin–orbit coupling, which would split Br 4p and Rb 4p.", "The remaining notes are on the crystal's structure and ground state.", "The gap of a halide in r²SCAN+rVV10 is typically 25 to 35% too narrow, by our tests."], "caution": "Some of these results are doubtful; see the notes after them.", "structure": {"cell": {"a": 7.656, "b": 4.412, "c": 7.822, "beta": 108.99}, "sites": [["Rb", "1a", 0, 0, 0], ["K", "1e", 0.5, 0.5, 0], ["Na", "1f", 0, 0.5, 0.5], ["Na", "1g", 0.5, 0, 0.5], ["Br", "2m", 0.2457, 0, 0.7198], ["Br", "2n", 0.2674, 0.5, 0.2851]], "relaxed_in": "r²SCAN+rVV10", "starting_structure": "a calculated one from the Alexandria database"}, "values": {"filled_shells": {"Rb 4p": {"electrons_per_atom": 6.0, "centre_eV": -8.81, "lower_mark_eV": -8.9, "upper_mark_eV": -8.7}, "K 3p": {"electrons_per_atom": 6.0, "centre_eV": -11.68, "lower_mark_eV": -11.9, "upper_mark_eV": -11.6}, "Br 4p": {"electrons_per_atom": 5.8, "centre_eV": -0.67, "lower_mark_eV": -1.4, "upper_mark_eV": -0.2}}, "shares_within_0.3_eV_of_the_valence_band_top_percent": {"Br 4p": 98, "the rest": 2}, "shares_within_0.3_eV_of_the_conduction_band_bottom_percent": {"Br 4p": 2, "the rest": 98}, "shares_of_the_highest_filled_state_percent": {"Br 4p": 99, "the rest": 1}, "shares_of_the_lowest_empty_state_percent": {"the rest": 100}}, "ground_state": {"method": "r²SCAN+rVV10", "program": "our DFT code", "energy_above_hull_meV_per_atom": 24, "magnetic_order": "none"}, "notes_on_the_results": {"notes": ["The highest energy at which Rb 4p holds most of the states is −8.71 eV, and the next band begins 7.00 eV above that. The highest energy at which K 3p holds most of the states is −11.56 eV, and the next band begins 2.65 eV above that.", "The rest of the states lies in shells that aren't named, such as most elements' outer s, or in no orbital, as between the atoms. At the conduction-band bottom it is so large that the named shells are a poor description. Most metals' empty p shells aren't projected on, so their neighbours' counts and shares take in part of that weight."]}, "run_times": {"this_property": ["Our DFT code, r²SCAN+rVV10 single point with density of states (8 atoms, 96 k-points, 832-point k-mesh for the density of states): 10 s on 16 vCPUs (AMD EPYC)."]}}